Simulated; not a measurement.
{"material": "amorphous SiO₂/largely crystalline HfO₂ with an oxide layer of 50% Ba and 50% P", "family": "dipole layers between amorphous silica and largely crystalline hafnia", "design": {"dopant": "P", "codopant": "Ba", "share": 50}, "added_cations_1e14_per_cm2": {"Ba": 3.63, "P": 3.63}, "method": "Learned potentials made this structure. NEP89 quenched the two films, and PET-MAD relaxed them, and then, with every mass set to 25 u, melted the middle of the stack at 5000 K, held it at 3200 K for 4.5 ps, cooled it to 1400 K in 9 ps and then to 100 K, and relaxed it. r²SCAN at 500 eV (PAW, Γ point, dipole correction) then relaxed it for up to 12 steps, towards 0.12 eV/Å. Atoms tagged 0 stayed where the potentials put them, and those tagged 2 moved as one body. The undoped stacks' and crystalline oxides' values were calculated beforehand in the DFT code, with the same PAW files. A threshold shift is the vacuum step of a blank, which is the same stack with a layer of HfO₂, less this stack's. In trials with P alone, no chain of bonds joined the silica to the hafnia in 3 of 16 cells. The shift of such a cell is that of two separate faces with the oxide between them, and not of a bonded gate stack.", "check_against_measurements": "This method missed its check: for six elements, differences between mean shifts were 0.32 V off, where 0.25 was allowed and predicting no change gives 0.44. That supports a large change's direction, and not its size. The other quantities are unchecked. No measured shift was compared for Ba. No measured shift was compared for P.", "limits": "There is no silicon channel, gate metal or fixed charge, and the layer was put at the interface by hand. The potentials have no explicit long-range electrostatics. PET-MAD's energies favour large dipoles more than r²SCAN's do, so it probably exaggerates differences between layers. The slab's free faces can set its gap. The melt's height is fixed by an assumed volume for each oxide, which the added thickness mostly repeats.", "note": "This is one small glass. Its step scatters from glass to glass by 0.6 to 1.2 V, depending on the layer, so only the mean of many is a prediction. A state's shares are as the DFT code divides it among the atoms, and another division would give other shares.", "zero_of_the_shifts": "The blank only adds HfO₂ to HfO₂, which should shift nothing, yet its vacuum step lies 0.26 ± 0.05 V from that of the stack with no layer, for an unknown cause. So the zero of these shifts is unsure by about that much, and those from the blank were mostly more negative than the measured ones.", "threshold_shift_of_all_cells_V": {"mean": -0.84, "standard_error": 0.082, "cells": 128, "mean_from_the_stack_with_no_layer": -0.575}, "r2SCAN": {"vacuum_step_hafnia_less_silica_eV": -2.691, "slab_gap_eV": 3.54, "highest_filled_state_shares": {"O": 0.95, "Si": 0.04, "Hf": 0.0, "Ba": 0.01, "P": 0.0}, "lowest_empty_state_shares": {"O": 0.39, "Si": 0.0, "Hf": 0.61, "Ba": 0.0, "P": 0.0}, "threshold_shift_V": 1.943, "largest_force_left_eV_per_angstrom": 0.209, "dopants": {"Ba": {"effective_coordination_number": 5.21, "oxygen_bond_angstrom": 2.729, "share_of_its_oxygens_on_Si": 0.42, "share_of_its_oxygens_on_Hf": 0.32}, "P": {"effective_coordination_number": 3.95, "oxygen_bond_angstrom": 1.539, "share_of_its_oxygens_on_Si": 0.12, "share_of_its_oxygens_on_Hf": 0.56}}, "Si_O_Si_bridges": 45, "oxygens_on_one_Si": 7, "O_O_bonds": 0}, "structure_from_the_learned_potentials": {"cell_angstrom": [10.5, 10.5, 30.0], "elements": "O Si Si O Si Si O O O O O O O O Si Si O Si O O Si O Si O O O O O O O O O Si Si Si Si O Si O O O O O O O O O Si Si Si O O Si O Si Si Si O O Si O Si O O O O O O O O Si O O O O Hf O Hf Hf O O Hf O O Hf O O O O O O O O O Hf O O O O Hf Hf O Hf Hf Hf O O Hf O Hf O O Hf Hf Hf O Hf O Hf Hf O Hf O O O O O O O O O O O O Hf O O Hf O O Hf Hf O O O Ba P O O O O O O P O O Ba O P Ba P O O O Ba O", "tags": "0011110101001001111010101000011110000011100111111000010001011110000010012121122121112112222211121212122112222122222112121111111221211112222112121111111111111111111111", "positions_angstrom": [[3.792, 8.636, 7.731], [7.759, 6.128, 5.998], [9.466, 1.137, 9.468], [4.96, 9.246, 12.407], [10.386, 8.771, 8.909], [1.986, 9.455, 10.993], [2.529, 9.743, 5.802], [3.996, 5.19, 9.913], [0.84, 8.974, 7.605], [9.608, 7.362, 9.034], [9.82, 1.981, 8.133], [0.315, 0.647, 6.113], [0.71, 8.771, 10.3], [5.934, 2.507, 5.707], [5.158, 8.145, 8.472], [5.596, 0.28, 12.182], [6.043, 8.883, 19.165], [3.246, 1.068, 9.13], [4.372, 1.367, 12.474], [5.305, 6.587, 8.089], [0.682, 1.329, 12.182], [7.894, 6.068, 7.609], [4.752, 5.167, 11.342], [7.062, 10.428, 5.661], [6.404, 3.135, 9.955], [6.581, 5.103, 5.549], [7.075, 1.338, 7.859], [5.059, 8.904, 5.424], [7.426, 7.683, 5.589], [5.049, 8.158, 10.076], [2.742, 8.143, 11.573], [5.863, 0.493, 10.576], [7.439, 4.184, 10.67], [0.003, 4.905, 6.136], [1.467, 10.311, 6.886], [2.9, 5.617, 5.931], [6.392, 8.9, 7.729], [5.436, 4.038, 6.015], [4.003, 3.956, 12.14], [4.442, 6.54, 12.18], [8.046, 1.43, 10.104], [0.161, 3.307, 5.983], [8.515, 2.015, 5.81], [6.34, 5.28, 11.167], [1.457, 10.364, 12.201], [0.098, 1.406, 10.638], [3.039, 2.267, 10.243], [4.869, 6.317, 17.044], [6.422, 1.534, 9.38], [7.073, 1.446, 6.241], [10.377, 5.223, 7.735], [4.625, 1.343, 8.439], [3.629, 8.592, 6.095], [8.605, 4.892, 9.764], [6.535, 8.962, 6.09], [9.963, 1.967, 6.513], [4.356, 5.309, 8.354], [1.881, 2.423, 12.509], [9.2, 5.596, 5.415], [3.37, 2.454, 11.818], [3.022, 10.207, 10.04], [4.368, 8.051, 11.539], [9.418, 10.046, 9.038], [1.372, 5.433, 5.463], [4.016, 4.548, 5.344], [2.956, 5.472, 7.556], [5.168, 4.098, 7.63], [2.117, 0.875, 7.96], [10.081, 1.2, 13.31], [3.246, 7.139, 5.523], [9.157, 5.873, 8.588], [6.806, 0.243, 13.221], [4.243, 7.455, 24.656], [5.767, 1.16, 18.693], [0.746, 10.269, 24.612], [6.016, 10.481, 20.427], [5.992, 5.933, 15.983], [0.745, 3.649, 23.122], [4.246, 8.901, 23.134], [9.366, 9.083, 19.03], [5.997, 5.064, 22.64], [2.641, 5.237, 20.557], [4.334, 6.432, 20.838], [4.218, 1.129, 20.646], [4.244, 3.648, 23.124], [7.939, 1.519, 16.986], [4.31, 7.824, 17.197], [5.997, 10.314, 22.65], [0.744, 5.015, 24.597], [7.743, 10.268, 24.611], [7.747, 5.016, 24.597], [2.495, 5.063, 22.641], [7.758, 3.812, 20.932], [7.715, 7.341, 17.438], [2.507, 0.023, 20.589], [7.742, 2.211, 24.652], [7.603, 6.251, 20.508], [7.742, 7.456, 24.655], [7.842, 1.108, 20.183], [5.994, 6.311, 24.227], [7.874, 7.793, 19.304], [4.243, 2.209, 24.655], [0.745, 8.903, 23.137], [7.942, 5.65, 16.362], [7.576, 2.469, 18.588], [2.496, 2.534, 22.839], [9.495, 7.788, 22.845], [7.745, 8.902, 23.136], [9.494, 10.315, 22.655], [5.947, 5.108, 20.458], [5.994, 7.788, 22.844], [2.494, 10.315, 22.652], [9.494, 6.31, 24.227], [9.493, 1.067, 24.236], [2.494, 6.31, 24.227], [0.516, 1.397, 20.995], [9.432, 4.914, 20.461], [0.745, 2.211, 24.651], [9.425, 10.402, 20.549], [5.994, 1.064, 24.234], [2.55, 9.338, 18.982], [0.735, 8.15, 18.944], [0.755, 9.199, 20.908], [4.184, 9.183, 20.979], [9.938, 6.606, 19.489], [5.92, 3.652, 19.02], [7.757, 9.183, 21.038], [9.494, 2.536, 22.841], [4.249, 10.267, 24.608], [2.087, 1.874, 19.282], [4.246, 5.014, 24.597], [2.239, 6.836, 19.407], [8.24, 4.285, 17.74], [0.823, 4.419, 21.036], [4.124, 7.882, 19.304], [9.496, 5.063, 22.639], [5.993, 2.535, 22.84], [7.744, 3.65, 23.122], [2.495, 7.789, 22.844], [4.178, 3.825, 20.919], [4.274, 2.53, 19.156], [2.495, 1.066, 24.234], [9.722, 6.48, 15.784], [0.745, 7.455, 24.656], [5.312, 6.128, 18.634], [1.553, 5.978, 13.256], [10.243, 7.944, 15.648], [10.133, 3.154, 19.265], [3.578, 5.326, 16.611], [10.399, 0.786, 18.754], [3.825, 2.813, 17.116], [8.093, 4.623, 14.51], [1.566, 3.843, 16.491], [0.544, 1.937, 19.52], [9.085, 8.938, 15.447], [9.053, 6.224, 12.711], [9.952, 2.458, 15.51], [8.207, 3.846, 12.1], [2.881, 4.034, 17.154], [6.745, 9.901, 16.305], [8.915, 4.796, 13.185], [10.288, 4.175, 13.466], [0.676, 8.001, 14.446], [2.842, 4.262, 18.728], [8.962, 9.385, 12.767], [0.537, 8.217, 16.969]]}, "structure_after_r2SCAN": {"cell_angstrom": [10.5, 10.5, 30.0], "elements": "O Si Si O Si Si O O O O O O O O Si Si O Si O O Si O Si O O O O O O O O O Si Si Si Si O Si O O O O O O O O O Si Si Si O O Si O Si Si Si O O Si O Si O O O O O O O O Si O O O O Hf O Hf Hf O O Hf O O Hf O O O O O O O O O Hf O O O O Hf Hf O Hf Hf Hf O O Hf O Hf O O Hf Hf Hf O Hf O Hf Hf O Hf O O O O O O O O O O O O Hf O O Hf O O Hf Hf O O O Ba P O O O O O O P O O Ba O P Ba P O O O Ba O", "tags": "0011110101001001111010101000011110000011100111111000010001011110000010012121122121112112222211121212122112222122222112121111111221211112222112121111111111111111111111", "positions_angstrom": [[3.792, 8.636, 7.731], [7.759, 6.128, 5.998], [9.405, 1.117, 9.419], [4.999, 9.305, 12.409], [10.396, 8.767, 8.909], [1.995, 9.524, 10.996], [2.529, 9.743, 5.802], [3.925, 5.24, 9.899], [0.84, 8.974, 7.605], [9.632, 7.351, 9.06], [9.82, 1.981, 8.133], [0.315, 0.647, 6.113], [0.723, 8.837, 10.296], [5.934, 2.507, 5.707], [5.158, 8.145, 8.472], [5.433, 0.4, 12.111], [5.521, 9.437, 18.416], [3.231, 1.09, 9.118], [4.171, 1.398, 12.417], [5.305, 6.587, 8.089], [0.647, 1.392, 12.081], [7.894, 6.068, 7.609], [4.706, 5.227, 11.312], [7.062, 10.428, 5.661], [6.356, 3.11, 9.869], [6.581, 5.103, 5.549], [7.075, 1.338, 7.859], [5.059, 8.904, 5.424], [7.426, 7.683, 5.589], [5.064, 8.197, 10.081], [2.756, 8.229, 11.609], [5.771, 0.506, 10.531], [7.356, 4.188, 10.562], [0.003, 4.905, 6.136], [1.467, 10.311, 6.886], [2.9, 5.617, 5.931], [6.392, 8.9, 7.729], [5.436, 4.038, 6.015], [3.983, 3.999, 12.103], [4.465, 6.597, 12.172], [7.991, 1.341, 10.109], [0.161, 3.307, 5.983], [8.515, 2.015, 5.81], [6.277, 5.315, 11.018], [1.53, 10.508, 12.158], [0.074, 1.37, 10.542], [2.993, 2.328, 10.172], [4.517, 6.84, 16.256], [6.324, 1.526, 9.316], [7.073, 1.446, 6.241], [10.377, 5.223, 7.735], [4.625, 1.343, 8.439], [3.629, 8.592, 6.095], [8.585, 4.858, 9.721], [6.535, 8.962, 6.09], [9.963, 1.967, 6.513], [4.356, 5.309, 8.354], [1.758, 2.572, 12.402], [9.2, 5.596, 5.415], [3.258, 2.56, 11.752], [3.046, 10.232, 10.023], [4.377, 8.102, 11.542], [9.377, 10.011, 9.015], [1.372, 5.433, 5.463], [4.016, 4.548, 5.344], [2.956, 5.472, 7.556], [5.168, 4.098, 7.63], [2.117, 0.875, 7.96], [9.975, 1.247, 13.122], [3.246, 7.139, 5.523], [9.157, 5.873, 8.588], [6.626, 0.586, 13.142], [3.712, 8.005, 23.862], [5.298, 1.738, 18.0], [0.214, 10.819, 23.817], [5.495, 11.016, 19.668], [5.679, 6.321, 15.299], [0.214, 4.199, 22.327], [3.714, 9.451, 22.34], [8.838, 9.655, 18.238], [5.466, 5.614, 21.846], [2.098, 5.799, 19.761], [3.808, 6.992, 20.036], [3.708, 1.678, 19.898], [3.713, 4.198, 22.329], [7.548, 2.235, 16.437], [3.912, 8.334, 16.372], [5.465, 10.864, 21.856], [0.213, 5.565, 23.802], [7.211, 10.818, 23.817], [7.216, 5.566, 23.802], [1.964, 5.613, 21.846], [7.218, 4.328, 20.144], [7.194, 7.919, 16.701], [2.019, 0.557, 19.802], [7.211, 2.761, 23.858], [7.085, 6.804, 19.78], [7.211, 8.006, 23.861], [7.346, 1.645, 19.504], [5.462, 6.861, 23.432], [7.368, 8.34, 18.557], [3.711, 2.759, 23.86], [0.214, 9.452, 22.342], [7.6, 6.121, 15.854], [7.069, 3.084, 18.033], [1.964, 3.084, 22.045], [8.964, 8.338, 22.051], [7.213, 9.452, 22.341], [8.962, 10.865, 21.861], [5.422, 5.681, 19.676], [5.462, 8.338, 22.049], [1.962, 10.865, 21.858], [8.962, 6.859, 23.432], [8.962, 1.617, 23.441], [1.963, 6.86, 23.432], [0.037, 1.933, 20.239], [8.866, 5.461, 19.521], [0.213, 2.761, 23.857], [8.925, 10.938, 19.771], [5.462, 1.613, 23.439], [2.073, 9.896, 18.188], [0.235, 8.729, 18.183], [0.249, 9.74, 20.128], [3.657, 9.722, 20.192], [9.412, 7.226, 18.728], [5.371, 4.241, 18.224], [7.25, 9.723, 20.26], [8.962, 3.086, 22.047], [3.717, 10.817, 23.814], [1.622, 2.448, 18.519], [3.714, 5.564, 23.803], [1.716, 7.392, 18.611], [7.847, 5.082, 17.556], [0.275, 4.994, 20.188], [3.626, 8.419, 18.475], [8.964, 5.613, 21.845], [5.461, 3.085, 22.046], [7.212, 4.2, 22.328], [1.964, 8.339, 22.05], [3.645, 4.381, 20.139], [3.769, 3.076, 18.4], [1.963, 1.616, 23.44], [9.337, 7.007, 15.308], [0.213, 8.005, 23.861], [4.851, 6.688, 17.872], [1.3, 6.16, 13.243], [9.808, 8.462, 14.98], [9.657, 3.603, 18.452], [3.222, 5.854, 15.795], [10.033, 1.239, 18.0], [3.318, 3.335, 16.351], [7.961, 4.787, 14.321], [1.148, 4.529, 15.694], [0.091, 2.44, 18.765], [8.645, 9.424, 14.801], [8.831, 6.262, 12.408], [9.775, 2.558, 15.191], [8.035, 3.809, 12.011], [2.466, 4.616, 16.371], [6.351, 10.5, 15.607], [8.752, 4.872, 12.961], [10.128, 4.28, 13.241], [0.162, 8.4, 13.732], [2.412, 4.858, 17.93], [8.627, 9.729, 12.123], [0.18, 8.861, 16.216]]}, "run_times": ["melt and quench of 2 cells with the learned potential PET-MAD, 64 runs (166 atoms): 2,567 to 7,205 s each on 4 vCPUs (AMD EPYC, Intel Xeon).", "r²SCAN relaxation, 128 runs (166 atoms): 124 to 1,775 s each on 16 vCPUs (AMD EPYC, Intel Xeon).", "HSE06 single point, 4 runs (166 atoms): 391 to 830 s each on 16 vCPUs (AMD EPYC)."]}